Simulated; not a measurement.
{"formula": "FeOCl", "space_group": "Pmmn", "property": "the elastic constants, and the bulk, shear and Young's moduli", "method": {"name": "small strains, starting from the crystal as relaxed in PBE+D3", "program": "our DFT code", "run_in": "PBE+D3", "as_run": ["Our DFT code strained the relaxed crystal, in PBE+D3."], "by_quantity": ["bulk modulus: PBE+D3, Hill's mean"], "in_general": "The cell is strained slightly along each independent direction, its atoms are relaxed, and the elastic constants are read from the stresses, in the ground state's own method and magnetic order. The moduli are Hill's means for a dense polycrystal at 0 K. They say how a perfect crystal gives at first, and nothing of when it yields or breaks. Our DFT code, VASP or ABINIT gives the forces and stresses, and our own scripts fit the constants to them. Outside our DFT code they also relax the atoms, and they correct VASP's stress for its cutoff."}, "notes": ["Our DFT code strained the relaxed crystal, in PBE+D3."], "caution": "Some of these results are doubtful; see the notes after them.", "structure": {"origin_choice": 2, "cell": {"a": 3.361, "b": 3.667, "c": 7.948}, "sites": [["Fe", "2a", 0.25, 0.25, 0.1198], ["O", "2b", 0.25, 0.75, 0.0516], ["Cl", "2b", 0.25, 0.75, 0.6728]], "relaxed_in": "PBE+D3", "starting_structure": "a measured one from the Crystallography Open Database"}, "values": {"bulk_modulus_in_GPa": 35, "shear_modulus_in_GPa": 22, "Young's_modulus_in_GPa": 54}, "notes_on_the_results": {"notes": ["Elastic constants in GPa (atoms relaxed under strains of about 1%, x along a and y in the plane of a and b, averaged over magnetic domains): C₁₁ = 122, C₁₂ = 51.2, C₁₃ = 11.9, C₂₂ = 136, C₂₃ = 9.3, C₃₃ = 25.7, C₄₄ = 9.4, C₅₅ = 10.8, C₆₆ = 45.7.", "A polycrystal, by Hill's mean: bulk modulus 35.4 GPa, shear modulus 21.6 GPa, Young's modulus 53.9 GPa, Poisson's ratio 0.25. The crystal is so anisotropic that the mean is only a rough guide, since Reuss's and Voigt's bounds put the bulk modulus between 23.2 and 47.6 GPa and the shear modulus between 16.0 and 27.2 GPa."], "on_the_method": {"caveats": ["D3's coefficients change steeply with this crystal's size, which may have given it a false cell, energy, modulus or magnetic order."]}}, "run_times": {"this_calculation": ["Our DFT code, PBE+D3 relaxation in a fixed cell for the elastic constants, 9 runs (12 atoms, 1,152 k-points, spin-polarised): from 25 s (1 step) to 5.0 min (7 steps) on 16 vCPUs, summing to 19 min.", "Our DFT code, PBE+D3 single point for the elastic constants (12 atoms, 1,152 k-points, spin-polarised): 16 s on 16 vCPUs (AMD EPYC).", "Together these used 5.1 vCPU-hours."]}}